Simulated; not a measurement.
{"material": "amorphous SiO₂/largely crystalline HfO₂ with an oxide layer of 50% Dy and 50% Sr", "family": "dipole layers between amorphous silica and largely crystalline hafnia", "design": {"dopant": "Dy", "codopant": "Sr", "share": 50}, "added_cations_1e14_per_cm2": {"Dy": 3.63, "Sr": 3.63}, "method": "Learned potentials made this structure. NEP89 quenched the two films, and PET-MAD relaxed them, and then, with every mass set to 25 u, melted the middle of the stack at 5000 K, held it at 3200 K for 4.5 ps, cooled it to 1400 K in 9 ps and then to 100 K, and relaxed it. r²SCAN in our DFT code at 500 eV (PAW, Γ point, dipole correction) then relaxed it for up to 12 steps, towards 0.12 eV/Å. Atoms tagged 0 stayed where the potentials put them, and those tagged 2 moved as one body. The undoped stacks' and crystalline oxides' values were calculated beforehand in our DFT code, with the same PAW files. A threshold shift is the vacuum step of a blank, which is the same stack with a layer of HfO₂, less this stack's. The learned potential is poor for open 4f shells, so it melted Y in place of Dy, and only the DFT relaxation tells the two apart. There Dy is trivalent, with its 4f electrons held in the core, so their levels are left out of the gap.", "check_against_measurements": "This method missed its check: for six elements, differences between mean shifts were 0.32 V off, where 0.25 was allowed and predicting no change gives 0.44. That supports a large change's direction, and not its size. The other quantities are unchecked. Measured with Dy alone, in other stacks: about −0.25 V from a 1 nm cap, of which an unknown share reached the interface (Van Elshocht et al., Journal of Vacuum Science and Technology B 27, 209, 2009). Measured with Sr alone, in other stacks: the most negative of five caps of unknown dose (Kirsch et al., Applied Physics Letters, 2008), whose shifts were 0.25 to 0.6 V in size (Sivasubramani et al., VLSI Symposium 2007).", "limits": "There is no silicon channel, gate metal or fixed charge, and the layer was put at the interface by hand. The potentials have no explicit long-range electrostatics. PET-MAD's energies favour large dipoles more than r²SCAN's do, so it probably exaggerates differences between layers. The slab's free faces can set its gap. The melt's height is fixed by an assumed volume for each oxide, which the added thickness mostly repeats.", "note": "This is one small glass. Its step scatters from glass to glass by 0.6 to 1.2 V, depending on the layer, so only the mean of many is a prediction. A state's shares are as our DFT code divides it among the atoms, and another division would give other shares.", "caution": "Some of these results are doubtful; see the notes after them.", "zero_of_the_shifts": "The blank only adds HfO₂ to HfO₂, which should shift nothing, yet its vacuum step lies 0.26 ± 0.05 V from that of the stack with no layer, for an unknown cause. So the zero of these shifts is unsure by about that much, and those from the blank were mostly more negative than the measured ones.", "threshold_shift_of_all_cells_V": {"mean": -0.905, "standard_error": 0.085, "cells": 127, "mean_from_the_stack_with_no_layer": -0.65}, "r2SCAN": {"vacuum_step_hafnia_less_silica_eV": -1.532, "slab_gap_eV": 4.443, "highest_filled_state_shares": {"O": 0.96, "Si": 0.02, "Hf": 0.01, "Dy": 0.01, "Sr": 0.0}, "lowest_empty_state_shares": {"O": 0.4, "Si": 0.0, "Hf": 0.6, "Dy": 0.0, "Sr": 0.0}, "threshold_shift_V": -0.471, "largest_force_left_eV_per_angstrom": 0.113, "dopants": {"Dy": {"effective_coordination_number": 5.15, "oxygen_bond_angstrom": 2.247, "share_of_its_oxygens_on_Si": 0.57, "share_of_its_oxygens_on_Hf": 0.57}, "Sr": {"effective_coordination_number": 6.02, "oxygen_bond_angstrom": 2.585, "share_of_its_oxygens_on_Si": 0.57, "share_of_its_oxygens_on_Hf": 0.57}}, "Si_O_Si_bridges": 40, "oxygens_on_one_Si": 16, "O_O_bonds": 0}, "structure_from_the_learned_potentials": {"cell_angstrom": [10.5, 10.5, 30.0], "elements": "O O Si O Si Si Si O O O O Si O O O O O O O Si O Si O Si O Si Si O O Si O Si O O O O O Si O O Si O Si Si O O Si O O O O Si Si O O O Si O Si O O O O O O O O Si O Si Si O Hf O O Hf O Hf O O Hf O Hf O O O O O Hf Hf O O Hf O O O O Hf O O Hf O O O O O O O Hf Hf O O O O Hf O Hf O Hf Hf O O Hf Hf Hf O O Hf O O Hf O Hf O O O O Hf O Hf O O O O O O Dy Sr Dy O Dy O Sr O O O O O O Dy Sr Sr", "tags": "011100011011011010010101011011011011110001000101111110110001100010011101221111111222212112211211212112111122122121222221122211212222211122112121111111111111111111", "positions_angstrom": [[1.367, 3.552, 9.307], [1.329, 5.046, 11.476], [6.91, 4.84, 9.83], [3.446, 0.153, 15.69], [2.68, 0.043, 7.512], [1.785, 3.06, 7.811], [7.221, 2.867, 6.196], [3.708, 8.85, 13.7], [8.742, 9.087, 11.167], [1.906, 1.447, 7.744], [6.681, 0.133, 11.732], [3.412, 7.73, 12.519], [5.672, 4.278, 8.899], [8.712, 0.1, 17.063], [2.408, 2.635, 11.469], [3.459, 10.0, 8.858], [6.332, 0.86, 14.161], [0.466, 3.497, 6.886], [2.461, 7.602, 8.838], [10.45, 10.163, 13.821], [6.526, 1.433, 5.795], [0.672, 6.29, 12.277], [8.234, 2.994, 7.548], [7.838, 10.293, 10.648], [9.153, 5.465, 6.818], [3.425, 2.258, 12.685], [8.665, 2.559, 11.137], [6.089, 9.77, 7.029], [8.73, 1.121, 10.424], [6.38, 1.454, 12.7], [8.081, 5.749, 9.136], [10.344, 8.903, 11.062], [10.215, 1.159, 14.352], [5.876, 3.805, 6.409], [5.483, 1.266, 17.434], [0.024, 7.307, 11.192], [6.301, 5.617, 11.122], [1.194, 3.545, 10.915], [10.291, 7.312, 8.131], [7.688, 7.738, 7.606], [4.943, 3.433, 7.719], [7.764, 2.411, 12.534], [8.811, 6.591, 7.939], [9.366, 3.856, 6.666], [3.839, 0.305, 6.364], [3.711, 8.32, 11.026], [5.399, 0.698, 6.761], [3.334, 3.303, 13.868], [4.344, 6.423, 12.819], [6.226, 5.1, 13.799], [0.385, 9.894, 12.243], [1.294, 4.75, 16.278], [6.004, 6.207, 12.63], [5.242, 8.067, 8.819], [7.769, 3.571, 10.308], [2.19, 5.809, 15.386], [3.756, 8.474, 9.39], [8.5, 3.417, 5.276], [6.584, 8.789, 8.196], [5.0, 2.144, 12.177], [10.184, 3.057, 11.387], [1.533, 9.385, 7.215], [3.312, 3.668, 7.509], [7.314, 9.8, 9.245], [2.91, 0.779, 13.15], [0.505, 9.265, 9.608], [5.182, 1.82, 7.951], [6.213, 2.711, 17.175], [6.675, 7.618, 12.912], [2.86, 10.149, 14.276], [1.046, 8.33, 8.394], [9.22, 9.194, 14.246], [8.491, 9.593, 23.189], [4.993, 0.529, 24.717], [0.118, 3.898, 19.014], [1.46, 0.162, 19.221], [0.894, 5.845, 17.502], [4.916, 5.417, 19.163], [8.476, 9.308, 21.005], [4.951, 9.26, 21.045], [10.374, 2.775, 20.597], [10.238, 5.461, 22.908], [1.486, 4.342, 23.193], [3.241, 0.205, 22.905], [3.239, 5.452, 22.899], [10.387, 9.137, 18.964], [10.241, 0.21, 22.897], [8.217, 6.595, 16.383], [1.636, 5.27, 19.32], [6.741, 6.928, 24.29], [1.489, 0.527, 24.718], [3.245, 6.629, 18.934], [6.657, 7.379, 17.201], [1.486, 2.969, 24.668], [1.591, 1.555, 20.725], [2.283, 3.494, 16.592], [4.986, 2.971, 24.671], [3.346, 1.806, 16.888], [3.238, 2.927, 22.711], [6.779, 6.273, 19.007], [6.618, 2.773, 20.594], [8.488, 5.781, 24.724], [5.818, 8.607, 15.956], [1.541, 4.087, 21.104], [1.347, 6.807, 20.573], [1.538, 9.352, 21.047], [10.239, 8.184, 22.711], [6.74, 8.182, 22.707], [6.92, 7.706, 20.577], [10.24, 6.931, 24.296], [4.99, 5.779, 24.713], [5.013, 6.803, 20.682], [10.241, 2.934, 22.71], [8.475, 3.617, 20.914], [3.241, 6.926, 24.286], [3.24, 8.178, 22.702], [10.241, 1.677, 24.291], [6.742, 0.21, 22.9], [6.741, 1.675, 24.295], [3.289, 2.696, 20.603], [4.95, 1.602, 20.869], [8.491, 0.527, 24.717], [1.49, 9.592, 23.189], [3.24, 1.676, 24.296], [10.238, 8.045, 20.659], [6.215, 3.586, 18.652], [8.489, 8.223, 24.663], [3.262, 8.026, 20.537], [4.989, 8.22, 24.661], [8.492, 2.969, 24.665], [4.989, 4.338, 23.192], [6.741, 5.457, 22.901], [8.49, 4.344, 23.195], [1.362, 0.932, 17.317], [7.206, 1.11, 19.656], [3.275, 4.082, 19.109], [1.492, 8.221, 24.662], [4.991, 9.592, 23.189], [3.291, 1.4, 18.876], [8.57, 10.288, 18.943], [1.492, 5.78, 24.719], [9.984, 1.188, 19.407], [6.735, 2.93, 22.714], [8.735, 6.773, 20.508], [3.13, 9.298, 18.917], [10.146, 5.898, 13.43], [9.974, 1.725, 16.424], [8.467, 4.261, 14.296], [4.236, 4.856, 14.933], [1.917, 7.22, 12.824], [6.96, 9.279, 14.229], [4.95, 3.297, 16.305], [8.646, 4.869, 18.149], [1.336, 9.567, 14.598], [7.717, 2.946, 16.604], [10.347, 4.096, 15.893], [6.868, 8.861, 18.82], [5.053, 4.157, 20.994], [5.056, 6.124, 17.062], [5.149, 0.087, 19.305], [3.343, 7.946, 16.753], [10.301, 7.321, 15.365]]}, "structure_after_r2SCAN": {"cell_angstrom": [10.5, 10.5, 30.0], "elements": "O O Si O Si Si Si O O O O Si O O O O O O O Si O Si O Si O Si Si O O Si O Si O O O O O Si O O Si O Si Si O O Si O O O O Si Si O O O Si O Si O O O O O O O O Si O Si Si O Hf O O Hf O Hf O O Hf O Hf O O O O O Hf Hf O O Hf O O O O Hf O O Hf O O O O O O O Hf Hf O O O O Hf O Hf O Hf Hf O O Hf Hf Hf O O Hf O O Hf O Hf O O O O Hf O Hf O O O O O O Dy Sr Dy O Dy O Sr O O O O O O Dy Sr Sr", "tags": "011100011011011010010101011011011011110001000101111110110001100010011101221111111222212112211211212112111122122121222221122211212222211122112121111111111111111111", "positions_angstrom": [[1.367, 3.552, 9.307], [1.518, 4.993, 11.465], [6.966, 4.768, 9.8], [3.913, 0.078, 15.509], [2.68, 0.043, 7.512], [1.785, 3.06, 7.811], [7.221, 2.867, 6.196], [3.981, 8.717, 13.68], [8.86, 9.034, 11.158], [1.906, 1.447, 7.744], [6.866, 0.05, 11.754], [3.624, 7.623, 12.498], [5.672, 4.278, 8.899], [9.506, -0.19, 16.854], [2.537, 2.581, 11.44], [3.459, 10.0, 8.858], [6.512, 0.804, 14.126], [0.466, 3.497, 6.886], [2.461, 7.602, 8.838], [10.749, 10.098, 13.76], [6.526, 1.433, 5.795], [0.882, 6.246, 12.254], [8.234, 2.994, 7.548], [7.969, 10.242, 10.611], [9.153, 5.465, 6.818], [3.62, 2.145, 12.588], [8.779, 2.518, 11.084], [6.089, 9.77, 7.029], [8.866, 1.07, 10.381], [6.542, 1.4, 12.664], [8.081, 5.749, 9.136], [10.459, 8.843, 11.07], [10.553, 1.109, 14.232], [5.876, 3.805, 6.409], [6.148, 0.971, 17.19], [0.198, 7.256, 11.186], [6.395, 5.534, 11.092], [1.311, 3.498, 10.918], [10.291, 7.312, 8.131], [7.688, 7.738, 7.606], [4.943, 3.433, 7.719], [7.909, 2.36, 12.484], [8.811, 6.591, 7.939], [9.366, 3.856, 6.666], [3.839, 0.305, 6.364], [3.799, 8.274, 11.015], [5.399, 0.698, 6.761], [3.602, 3.093, 13.854], [4.579, 6.342, 12.799], [6.565, 5.037, 13.724], [0.607, 9.825, 12.18], [1.837, 4.59, 16.127], [6.238, 6.151, 12.591], [5.242, 8.067, 8.819], [7.866, 3.503, 10.232], [2.701, 5.704, 15.282], [3.756, 8.474, 9.39], [8.5, 3.417, 5.276], [6.584, 8.789, 8.196], [5.187, 2.069, 12.053], [10.287, 3.046, 11.389], [1.533, 9.385, 7.215], [3.312, 3.668, 7.509], [7.314, 9.8, 9.245], [3.171, 0.623, 12.978], [0.505, 9.265, 9.608], [5.182, 1.82, 7.951], [6.887, 2.397, 16.934], [6.906, 7.57, 12.82], [3.18, 10.069, 14.175], [1.046, 8.33, 8.394], [9.546, 9.093, 14.165], [9.303, 9.076, 22.912], [5.805, 0.011, 24.44], [0.887, 3.35, 18.699], [2.219, -0.264, 18.994], [1.405, 5.568, 17.429], [5.667, 4.959, 18.919], [9.266, 8.806, 20.738], [5.782, 8.763, 20.739], [11.159, 2.302, 20.34], [11.05, 4.944, 22.631], [2.298, 3.825, 22.916], [4.053, -0.312, 22.628], [4.051, 4.935, 22.622], [11.179, 8.663, 18.65], [11.053, -0.307, 22.62], [8.836, 6.223, 16.128], [2.408, 4.763, 19.039], [7.552, 6.411, 24.013], [2.3, 0.01, 24.441], [3.979, 6.128, 18.692], [7.278, 7.002, 16.926], [2.298, 2.452, 24.391], [2.382, 1.083, 20.514], [2.932, 3.434, 16.506], [5.797, 2.453, 24.394], [3.971, 1.641, 16.78], [4.05, 2.409, 22.434], [7.473, 5.894, 18.696], [7.416, 2.307, 20.32], [9.3, 5.264, 24.447], [6.387, 8.384, 15.856], [2.337, 3.611, 20.811], [2.106, 6.298, 20.31], [2.322, 8.861, 20.774], [11.051, 7.666, 22.434], [7.551, 7.665, 22.43], [7.667, 7.273, 20.293], [11.052, 6.414, 24.019], [5.802, 5.262, 24.436], [5.772, 6.314, 20.441], [11.053, 2.417, 22.433], [9.273, 3.17, 20.658], [4.053, 6.408, 24.009], [4.052, 7.661, 22.426], [11.053, 1.16, 24.014], [7.553, -0.308, 22.623], [7.553, 1.158, 24.018], [4.096, 2.196, 20.352], [5.767, 1.114, 20.581], [9.303, 0.01, 24.44], [2.302, 9.075, 22.912], [4.052, 1.158, 24.019], [11.028, 7.564, 20.359], [6.977, 3.202, 18.436], [9.301, 7.705, 24.386], [4.031, 7.544, 20.259], [5.801, 7.703, 24.384], [9.304, 2.452, 24.388], [5.801, 3.82, 22.916], [7.553, 4.94, 22.624], [9.302, 3.827, 22.918], [2.022, 0.796, 17.227], [7.988, 0.668, 19.35], [4.079, 3.548, 18.827], [2.304, 7.704, 24.385], [5.803, 9.074, 22.912], [4.048, 0.895, 18.671], [9.347, 9.828, 18.684], [2.304, 5.263, 24.442], [10.743, 0.645, 19.33], [7.547, 2.413, 22.437], [9.512, 6.313, 20.112], [3.894, 8.83, 18.656], [10.406, 5.867, 13.442], [10.607, 1.595, 16.322], [8.879, 4.175, 14.266], [4.69, 4.6, 14.874], [2.121, 7.158, 12.825], [7.313, 9.242, 14.083], [5.599, 3.061, 16.152], [9.446, 4.618, 18.022], [1.652, 9.547, 14.543], [8.384, 2.645, 16.362], [10.945, 3.88, 15.71], [7.645, 8.445, 18.537], [5.835, 3.672, 20.742], [5.687, 5.787, 16.795], [5.931, -0.367, 18.98], [4.006, 7.668, 16.473], [10.849, 7.298, 15.317]]}, "notes_on_the_results": {"known_limit": "Where our DFT code holds a lanthanide's 4f shell in the core, it uses pslibrary's PAW files with an added f projector. That projector was set by agreement with VASP, so a repeat in VASP isn't wholly independent. "}, "run_times": ["melt and quench of 2 cells with the learned potential PET-MAD, 64 runs (162 atoms): 2,756 to 5,917 s each on 4 vCPUs (AMD EPYC, Intel Xeon).", "r²SCAN relaxation in our DFT code, 128 runs (162 atoms): 117 to 657 s each on 16 vCPUs (AMD EPYC, Intel Xeon).", "HSE06 single point in our DFT code, 3 runs (162 atoms): 577 to 1,061 s each on 16 vCPUs (AMD EPYC, Intel Xeon)."]}